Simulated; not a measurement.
{"formula": "K3CdCl5", "space_group": "I4/mcm", "property": "electric field gradients and quadrupole couplings", "method": {"name": "r²SCAN+rVV10", "program": "dft", "known_error": "In our tests on 74 crystals, 83 quadrupole couplings of various elements lay typically 10% from the measured ones, and within 25% four times in five, though small ones can be far off."}, "notes": ["The gradients are for atoms at rest. Vzz is the tensor's principal value of largest size. A coupling is the size of eQVzz/h, for the isotope's tabulated quadrupole moment Q (Stone, IAEA, INDC(NDS)-0833, 2021). A site's number counts its element's sites in the structure's order.", "The remaining notes are on the crystal's structure and ground state.", "The gap of a halide in r²SCAN+rVV10 is typically 25 to 35% too narrow, by our tests."], "values": {"sites": {"K1": {"Vzz_1e21_V_per_m2": -0.46, "asymmetry": 0.0, "isotope": "39K", "quadrupole_coupling_size_MHz": 0.676, "highest_NQR_line_MHz": 0.338}, "K2": {"Vzz_1e21_V_per_m2": -2.09, "asymmetry": 0.4, "isotope": "39K", "quadrupole_coupling_size_MHz": 3.04, "highest_NQR_line_MHz": 1.56}, "Cd": {"Vzz_1e21_V_per_m2": -3.94, "asymmetry": 0.0}, "Cl1": {"Vzz_1e21_V_per_m2": -0.012, "asymmetry": 0.0, "Vzz_axis": "along c", "isotope": "35Cl", "quadrupole_coupling_size_MHz": 0.023, "highest_NQR_line_MHz": 0.012}, "Cl2": {"Vzz_1e21_V_per_m2": 9.34, "asymmetry": 0.1, "Vzz_axis": "towards a neighbouring Cd", "isotope": "35Cl", "quadrupole_coupling_size_MHz": 18.5, "highest_NQR_line_MHz": 9.24}}}, "structure": {"cell": {"a": 8.22, "c": 14.843}, "sites": [["K", "4a", 0, 0, 0.25], ["K", "8h", 0.1545, 0.6545, 0], ["Cd", "4b", 0, 0.5, 0.25], ["Cl", "4c", 0, 0, 0], ["Cl", "16l", 0.1628, 0.6628, 0.3545]], "relaxed_in": "r²SCAN+rVV10", "starting_structure": "a calculated one from the Alexandria database"}, "ground_state": {"method": "r²SCAN+rVV10", "program": "dft", "energy_above_hull_meV_per_atom": 61, "magnetic_order": "none"}, "notes_on_the_results": {"notes": ["By Löwdin's projections, Cl1's p orbital along the axis of Vzz holds 1.95 electrons, and the two across it 1.94 each on average; Cl2's p orbital along the axis of Vzz holds 1.83 electrons, and the two across it 1.95 each on average. These counts move charge from anions to cations, so they compare only between sites with like neighbours, and to about 0.03 electron. In our tests an imbalance of under 0.2 electron followed the gradient poorly."]}, "run_times": {"this_property": ["r²SCAN+rVV10 single point with electric field gradients (18 atoms, 75 k-points): 23 s on 4 vCPUs (Intel Xeon).", "r²SCAN+rVV10 single point (18 atoms, 75 k-points): 42 s on 4 vCPUs (Intel Xeon).", "Together these used 4.3 vCPU-minutes."]}}